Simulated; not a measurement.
{"formula": "VAl", "space_group": "Pmma", "property": "Bader charges", "method": {"name": "r²SCAN, with Bader's analysis of the density", "program": "our DFT code", "known_error": "In our tests on over 100 crystals, our DFT code's and VASP's mean charges of an element differed by 0.01 e in the median, and by about 0.3 e at most, in perchlorates, where our DFT code's match a calculation with all the electrons."}, "notes": ["A Bader charge is not an oxidation state: in a salt it's usually smaller, and in an alloy it also counts how the atoms share the space.", "Our own script averages the atoms' charges, and gives any maximum of the density on a bond between two like atoms of a non-metal or metalloid to those atoms.", "Electrons between the atoms, as in an electride, count as an atom's unless the density has a maximum there.", "The remaining notes are on the crystal's structure and ground state.", "r²SCAN can give a metal moments that are too large, or that the real one lacks, and can choose the wrong order."], "caution": "The crystal's structure or ground state is in some doubt; see the notes after the results.", "structure": {"cell": {"a": 4.418, "b": 2.686, "c": 4.835}, "sites": [["V", "2e", 0.25, 0, 0.1403], ["Al", "2f", 0.25, 0.5, 0.6522]], "relaxed_in": "r²SCAN", "starting_structure": "a calculated one from the Open Quantum Materials Database"}, "values": {"mean_charges_e": {"V": 0.15, "Al": -0.15}, "mean_basin_volumes_Å3": {"V": 13.8, "Al": 14.9}}, "ground_state": {"method": "r²SCAN", "program": "our DFT code", "energy_above_hull_meV_per_atom": 79, "magnetic_order": "antiferromagnetic"}, "notes_on_the_results": {"notes": ["The remaining notes are on the crystal's structure and ground state.", "The crystal lies 79 meV per atom above another structure of this formula, one from OQMD in space group P2_1/m."]}, "run_times": {"this_property": ["Our DFT code, r²SCAN single point with Bader charges (8 atoms, 1,920 k-points, spin-polarised): 41 s on 16 vCPUs (Intel Xeon)."]}}